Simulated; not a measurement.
{"formula": "Ba2Pt4ZnSb3", "space_group": "P-4m2", "property": "relaxed structure and formation energy", "method": {"name": "r²SCAN", "program": "our DFT code", "known_error": "On compounds other than oxides and halides in our tests, it missed measured formation enthalpies by 0.06 eV per atom and volumes by 1.6% on average. Its competing phases and elements may have used any of our builds. Put on one zero, their energies agreed within 0.13 meV per atom in nine of ten, but about one magnetic run in fifty ended in another state."}, "notes": ["A learned potential took the relaxation's first steps, and DFT finished it. No distortion of lower symmetry was looked for, except any that an order of spins or orbitals brings, so the crystal may be unstable against one.", "The values with spin–orbit coupling rest on a further run, with no atom moved. All the others leave it out. In our tests on six compounds, our DFT code and VASP differed by 0.01 eV per atom on average in the coupling's effect on the formation energy.", "The hull is built from a list of measured and predicted phases of these elements, in the same method. Most of those were relaxed by a learned potential and then loosely by DFT, which in a few left the potential's cell as it was.", "In our tests the cohesive energies of 22 transition metals missed by 0.4 eV per atom on average, and a compound carries its elements' errors in proportion.", "The states at the Fermi level are averaged over about 0.1 eV.", "A label such as Pt1 counts that element's sites, in the structure's order.", "The formation energy is relative to bcc Ba, fcc Pt, hcp Zn and rhombohedral Sb.", "Our list of phases has no other structure of this formula, so none was compared."], "values": {"formation_energy_eV_per_atom": -0.875, "energy_above_hull_meV_per_atom": 29, "cohesive_energy_eV_per_atom": 4.47, "band_gap_eV": 0.0, "states_at_fermi_level_per_eV_per_atom": 0.44, "unenhanced_sommerfeld_coefficient_mJ_per_K2_per_mol_of_atoms": 1.03, "density_g_per_cm3": 10.53, "volume_Å3_per_atom": 23.43, "magnetic_order": "none", "formation_energy_with_spin_orbit_eV_per_atom": -0.842, "band_gap_with_spin_orbit_eV": 0.0, "states_at_fermi_level_with_spin_orbit_per_eV_per_atom": 0.44, "dimensions_of_bonding": 3, "is_polar": false, "nearest_neighbours_Å": {"Pt–Sb": 2.66, "Pt–Zn": 2.66, "Ba–Zn": 3.51}, "neighbours": {"Ba": "2 Zn at 3.51 Å, 6 Sb (2 at 3.51 and 4 at 3.60 Å) and 9 Pt (4 at 3.55, 4 at 3.62 and 1 at 3.82 Å) [1 more Sb at 3.96 Å]", "Pt1 and Pt2": "4 Sb at 2.70 Å, 4 Pt at 3.34 Å and 4 Ba at 3.55 Å", "Pt3": "2 Zn at 2.66 Å, 3 Sb (2 at 2.66 and 1 at 2.72 Å) and 5 Ba (4 at 3.62 and 1 at 3.82 Å)", "Zn": "4 Pt at 2.66 Å, 4 Sb at 3.34 Å and 4 Ba at 3.51 Å", "Sb1": "4 Pt at 2.66 Å, 4 Zn at 3.34 Å and 4 Ba at 3.51 Å", "Sb2": "5 Pt (4 at 2.70 and 1 at 2.72 Å) and 4 Ba at 3.60 Å [1 more Ba at 3.96 Å]"}, "lowest_mixture_of_other_formulas": [{"formula": "BaPt2Sb2", "space_group": "C2/m", "share_of_atoms": 0.5, "formation_energy_eV_per_atom": -0.897, "structure_is_from": "our own calculations"}, {"formula": "BaPtSb", "space_group": "P-6m2", "share_of_atoms": 0.3, "formation_energy_eV_per_atom": -1.094, "structure_is_from": "the Materials Project"}, {"formula": "PtZn", "space_group": "P4/mmm", "share_of_atoms": 0.2, "formation_energy_eV_per_atom": -0.632, "structure_is_from": "the Materials Project"}], "energy_above_that_mixture_meV_per_atom": 29}, "structure": {"cell": {"a": 4.724, "c": 10.5}, "sites": [["Ba", "2g", 0, 0.5, 0.2522], ["Pt", "1a", 0, 0, 0], ["Pt", "1b", 0.5, 0.5, 0], ["Pt", "2g", 0, 0.5, 0.6157], ["Zn", "1c", 0.5, 0.5, 0.5], ["Sb", "1d", 0, 0, 0.5], ["Sb", "2g", 0, 0.5, 0.8749]], "relaxed_in": "r²SCAN", "before_relaxation": {"source": "a calculated one from the Alexandria database", "space_group": "P-4m2", "cell": {"a": 4.755, "c": 10.583}, "sites": [["Ba", "2g", 0, 0.5, 0.2513], ["Pt", "1a", 0, 0, 0], ["Pt", "1b", 0.5, 0.5, 0], ["Pt", "2g", 0, 0.5, 0.616], ["Zn", "1c", 0.5, 0.5, 0.5], ["Sb", "1d", 0, 0, 0.5], ["Sb", "2g", 0, 0.5, 0.874]]}}, "notes_on_the_results": {"notes": ["No lower state came from starting with parallel or opposed spins."]}, "run_times": {"relaxation_and_ground_state": ["The learned potential PET-MAD, first guess at the structure, which DFT may not use (10 atoms): 13 s on 4 vCPUs (AMD EPYC).", "Our DFT code, r²SCAN single point, 7 runs (10 atoms): from 10 s (144 k-points, light settings) to 23 s (384 k-points) on 4 vCPUs (AMD EPYC), summing to 2.0 min.", "Our DFT code, r²SCAN single point, 3 runs (20 atoms, 72 k-points, spin-polarised, light settings): 25 to 34 s each on 16 vCPUs (AMD EPYC), summing to 86 s.", "Our DFT code, r²SCAN relaxation (10 atoms, 192 k-points, 5 steps): 10 s on 16 vCPUs (AMD EPYC).", "Our DFT code, r²SCAN single point with band energies (10 atoms, 196 k-points, bands at 121 k-points): 17 s on 16 vCPUs (AMD EPYC).", "Our DFT code, r²SCAN single point with density of states (10 atoms, 72 k-points, 576-point k-mesh for the density of states): 30 s on 4 vCPUs (AMD EPYC).", "Our DFT code, r²SCAN+SOC single point with density of states (10 atoms, 72 k-points, 576-point k-mesh for the density of states): 34 s on 16 vCPUs (AMD EPYC).", "Together these used 50 vCPU-minutes."]}}